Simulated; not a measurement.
{"formula": "SiS2", "space_group": "Ibam", "property": "Bader charges", "method": {"name": "r²SCAN+rVV10, with Bader's analysis of the density", "program": "our DFT code", "known_error": "In our tests on over 100 crystals, our DFT code's and VASP's mean charges of an element differed by 0.01 e in the median, and by about 0.3 e at most, in perchlorates, where our DFT code's match a calculation with all the electrons."}, "notes": ["A Bader charge is not an oxidation state: in a salt it's usually smaller, and in an alloy it also counts how the atoms share the space.", "Our own script averages the atoms' charges, and gives any maximum of the density on a bond between two like atoms of a non-metal or metalloid to those atoms.", "The remaining notes are on the crystal's structure and ground state.", "The crystal lies 7 meV per atom above another structure of this formula, one from the Materials Project in space group P2_1/c, whose strongest bonds, judged by their lengths, form layers.", "A real form can lie above another if it is made at high pressure or temperature. DFT can also misrank two forms, as r²SCAN puts rutile above anatase, and hcp Co above bcc.", "The gap in r²SCAN+rVV10 is typically 20 to 30% too narrow, by our tests."], "caution": "The crystal's structure or ground state is in some doubt; see the notes after the results.", "values": {"mean_charges_e": {"Si": 2.71, "S": -1.36}, "mean_basin_volumes_Å3": {"Si": 5.7, "S": 33.6}}, "structure": {"cell": {"a": 5.535, "b": 9.546, "c": 5.524}, "sites": [["Si", "4a", 0, 0, 0.25], ["S", "8j", 0.211, 0.1184, 0]], "relaxed_in": "r²SCAN+rVV10", "starting_structure": "a calculated one from the Alexandria database"}, "ground_state": {"method": "r²SCAN+rVV10", "program": "our DFT code", "energy_above_hull_meV_per_atom": 7, "magnetic_order": "none"}, "notes_on_the_results": {"notes": ["The remaining notes are on the crystal's structure and ground state.", "The crystal's relaxation moved far from the starting structure."]}, "run_times": {"this_property": ["Our DFT code, r²SCAN+rVV10 single point with Bader charges (6 atoms, 245 k-points): 13 s on 4 vCPUs (AMD EPYC)."]}}